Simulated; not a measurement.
{"formula": "La7Rh3", "space_group": "P6_3mc", "property": "phonon-limited electrical resistivity", "method": {"name": "Harmonic phonons and their coupling to the electrons by linear response in r²SCAN, without spin–orbit coupling, and then the Boltzmann equation, whose result our own script scales to the converged plasma energy", "program": "dft", "known_error": "In our tests it gave 0.35 to 1.6 times the measured resistivities of 37 compounds, and typically 0.85 times."}, "notes": ["The mesh of phonons stands for a supercell 13 Å wide. The electrons' smearing of 0.4 eV, with which the phonons were calculated, can hide a weak charge-density wave. For the sums over the Fermi surface, the phonons and their coupling were interpolated onto a much denser mesh.", "The resistivity that is given without an axis is the inverse of the conductivity's mean over directions, the mean free path is a mean too, and the plasma energy a root mean square.", "In our tests on 20 superconductors, λ in r²SCAN was typically 1.5 times the value inferred from experiment."], "caution": "Some of these results are doubtful; see the notes after them.", "structure": {"cell": {"a": 10.098, "c": 6.659}, "sites": [["La", "2b", "1/3", "2/3", 0], ["La", "6c", 0.1243, 0.8757, 0.245], ["La", "6c", 0.4628, 0.5372, 0.5427], ["Rh", "6c", 0.1871, 0.8129, 0.7744]], "relaxed_in": "r²SCAN", "starting_structure": "a calculated one from the Materials Project"}, "values": {"resistivity_300K_microohm_cm": 300, "resistivity_by_axis_300K_microohm_cm": {"a": 340, "c": 240}, "resistivity_rise_300K_percent_per_K": 0.34, "resistivity_77K_microohm_cm": 68, "resistivity_of_8nm_wire_along_best_of_three_axes_300K_microohm_cm": 260, "current_weighted_mean_free_path_300K_nm": 1.1, "drude_lifetime_300K_fs": 4.5, "electronic_thermal_conductivity_by_wiedemann_franz_300K_W_per_m_K": 2.5, "plasma_energy_eV": 1.9, "plasma_energy_by_axis_eV": {"a": 1.7, "c": 2.2}, "root_mean_square_fermi_speed_1e6_m_per_s": 0.21, "states_of_both_spins_at_fermi_level_per_eV_per_atom": 0.96, "electron_phonon_coupling_lambda": 0.87, "transport_electron_phonon_coupling": 0.86, "phonon_energy_below_which_half_of_the_transport_coupling_lies_meV": 7.1, "phonon_energy_below_which_half_of_the_resistivity_at_77K_lies_meV": 6.9}, "measured": ["Measured: electron–phonon coupling constant 0.64 (by McMillan's formula, McMillan formula from Tc and heat-capacity Debye temperature)."], "ground_state": {"method": "r²SCAN", "program": "dft", "energy_above_hull_meV_per_atom": 0, "magnetic_order": "none"}, "notes_on_the_results": {"notes": ["The density of states is averaged over much less than 0.1 eV, and a mean over that range differs from it.", "In μΩ cm, the resistivity is 1207 times the transport coupling, λ_tr, over the square of the plasma energy in eV, times 0.99 for how fully 300 K excites the phonons, and times 1.07 for the rest: the current favours the states that scatter least, and the bands change within kT of the Fermi level. The rise with temperature and the value at 77 K are by Ziman's formula, which at 77 K lay 10 to 80% above the full Boltzmann equation in our tests.", "The mean free path is so short that a real crystal's resistivity would begin to saturate, below the value given. The wire is a square one along c, the best of three directions at right angles, whose walls scatter every electron diffusely. Wires in other directions may differ: in our two tests on cubic metals, they gave up to 7% more in NiAl, and about twice as much in ReO₃.", "The mean free path isn't scaled to the converged plasma energy, and its convergence with the mesh for the Fermi surface wasn't checked. With an eighth of the points on the mesh for the Fermi surface, the resistivity comes out within 1%, and the wire's differs by under 1%. The density of states on the mesh for the Fermi surface is 10% below the converged one, so λ is probably about as much too low. The figure that is given for the states at the Fermi level is the converged one, and not the mesh's. There were 2 runs, in which the phonons' mesh, the k-points and the Fermi surface's mesh stood for supercells of the following widths. At 13, 27 and 80 Å, the Fermi surface wasn't well resolved, and λ was 0.87. The run at 13, 27 and 107 Å gave this result. The phonons' own mesh wasn't refined."]}, "run_times": {"this_property": ["r²SCAN single point (20 atoms, 36 k-points): 54 s on 4 vCPUs (Intel Xeon).", "r²SCAN single point (20 atoms, 200 k-points): 26 s on 16 vCPUs (Intel Xeon).", "r²SCAN relaxation (20 atoms, 96 k-points, 2 steps): 15 s on 16 vCPUs (AMD EPYC).", "r²SCAN DFPT electron–phonon coupling with its ground state, Boltzmann resistivity and Eliashberg equations, 2 runs (20 atoms, 4×4×4 k-mesh, 2×2×2 q-mesh): 62 min (12×12×12 fine k- and q-mesh) and 72 min (16×16×16 fine k- and q-mesh) on 60 vCPUs (Intel Xeon).", "Together these used 134 vCPU-hours."]}}